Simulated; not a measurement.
{"formula": "Cu2In2Se3S", "space_group": "C2", "property": "point defect", "of": {"defect": "Co on Cu's site"}, "method": {"name": "DD-RSH-CAM supercell at one k-point, with the atoms held where r²SCAN left them after a search in PBEsol, and corrected for its size", "program": "VASP 6.6.1, with our DFT code for the band gap and the permittivities, and pydefect 0.10.1 for the correction", "known_error": "Only four levels of V to Ni in semiconductors were checked, which were 0.5 eV from measured ones on average and up to 1.2."}, "notes": ["Those differ slightly, which adds to the error of any difference between the runs, and can by itself fail a check.", "Charges from +4 to −2 were calculated, in a supercell of 48 atoms whose images lie 10.7 Å apart. There, at one mean-value k-point, away from Γ, VASP relaxed 37 defect structures with PBEsol, and then, with r²SCAN, the best at each charge that the defect held. A relaxation stops, often at its first step in the second functional, once it is predicted to gain under 4 meV more in the first or 8 meV in the second, and that gain is counted. One that runs out of steps may have up to 50 meV left. The size correction (after Kumagai and Oba) uses a static permittivity of 12.3 to 13.2 by axis, from our DFT code's perturbation theory with r²SCAN. That functional gives this crystal a direct gap of only 0.15 eV, so the permittivity is a rough one, from a coarse k-mesh that avoids the points of high symmetry.", "Where Co has a partly filled d or f shell, its levels are less sure, since its structures and spins come from semilocal functionals, and a hybrid too can misplace such a shell.", "The remaining notes are on the crystal's structure and ground state.", "r²SCAN puts Cu's and Ag's filled d levels too high, so such a compound's gap is typically 0.6 to 1.1 eV too narrow, and can close."], "caution": "Some of these results are doubtful; see the notes after them.", "values": {"host_band_gap_eV": 1.23, "stable_charges": null, "transition_levels": [{"charges": "+4/+1", "above_valence_band_eV": null, "below_conduction_band_eV": null}, {"charges": "+1/0", "above_valence_band_eV": null, "below_conduction_band_eV": null}]}, "structure": {"cell": {"a": 12.878, "b": 5.727, "c": 5.736, "beta": 116.42}, "sites": [["Cu", "4c", 0.118, 0, 0.8516], ["In", "4c", 0.1237, 0.4808, 0.3776], ["Se", "2a", 0, 0.7674, 0], ["Se", "4c", 0.2502, 0.2362, 0.2175], ["S", "2b", 0, 0.215, 0.5]], "relaxed_in": "r²SCAN", "starting_structure": "a calculated one, made by putting other elements into a structure from the Materials Project or the Crystallography Open Database and relaxing it with the learned potential PET-OMat"}, "ground_state": {"method": "r²SCAN", "program": "our DFT code", "energy_above_hull_meV_per_atom": 2, "magnetic_order": "none"}, "notes_on_the_results": {"notes": ["VASP then ran DD-RSH-CAM on four of the defect's structures and on the perfect cell, with the atoms held. Those are the states that were stable in r²SCAN or might become so, with any other spin that lay lowest in PBEsol but that neither of the two could hold, and the hybrid hasn't tested any other charge. The valence-band top is the perfect cell's highest level, moved by r²SCAN's step from its k-point to the true top, and the gap of 1.2 eV is DD-RSH-CAM's by our DFT code. DD-RSH-CAM's share of exact exchange falls from 100% at short range to 8% at long range, which is the inverse of the crystal's electronic permittivity, and is half way between at 0.4 Å. In our tests DD-RSH-CAM gives Cu₂O its measured gap, but makes those of CuCl, CuBr and CuI 0.5 to 0.8 eV too wide.", "As the Fermi level rises through the gap, the defect's charge seems to go from +4 to +1, then 0. (+4/+1) isn't settled: at a charge of +3, a further electron may well be held like the one before it, but this method can't show by how much. The charge of +1 may not be stable at all, since the state at a charge of +2 may lie lower. (+1/0) isn't settled: at a charge of 0, a further electron may well be held like the one before it, but this method can't show by how much. It isn't known whether the defect can turn negative.", "Counting from the valence-band top, the study from r²SCAN's energies, in HSE06's gap of 0.9 eV, has (+1/0) not settled.", "At a charge of +1, with three unpaired electrons and 97% of the atoms' spin on one Co, it has 1 S at 2.28 Å and 3 Se at 2.42 Å, where Cu had 1 S at 2.27 Å and 3 Se at 2.44 Å. At a charge of +4, with four unpaired electrons and 49% of the atoms' spin on one Co, it has 1 S at 2.23 Å and 3 Se at 2.38 Å, where Cu had 1 S at 2.27 Å and 3 Se at 2.44 Å.", "In DD-RSH-CAM some of the charge is in a band at a charge of +2, so that state is left out.", "At a charge of +4, DD-RSH-CAM leaves a force of 1.1 eV/Å, net of any in the perfect cell, on an atom, so that state might gain up to some tenths of an eV by relaxing.", "These further numbers aren't settled. By DD-RSH-CAM's own states, at +4, +2, +1 and 0, (+4/+1) lies 0.28 eV below the conduction-band bottom, and (+1/0) lies 1.05 eV inside the conduction band.", "No charge more positive than +4 was calculated, though it may reach one, so a level may be missing. Only the nearest neighbours are listed, so longer bonds may be left out."]}, "run_times": {"this_property": ["Our DFT code, r²SCAN DFPT permittivity and Born charges with their ground state (8 atoms, 200 k-points, 10×10×10 k-mesh for the density and further k-points of its own for the field's response): 3.8 min on 16 vCPUs (AMD EPYC).", "Our DFT code, RPA@r²SCAN dielectric matrix at one q-point with its ground state (8 atoms, 4 k-points, 790 empty bands, 150 eV screening cutoff): 15 s on 16 vCPUs (AMD EPYC).", "Our DFT code, DD-RSH-CAM single point (8 atoms, 75 k-points): 88 s on 16 vCPUs (AMD EPYC).", "Our DFT code, r²SCAN single point (8 atoms, 48 k-points): 13 s on 4 vCPUs (AMD EPYC).", "Our DFT code, HSE06 single point, 2 runs (8 atoms, 75 k-points): 71 s to 1.7 min each on 16 vCPUs (AMD EPYC).", "Our DFT code, HSE06 single point with band energies (8 atoms, 75 k-points, bands at 5 k-points): 98 s on 16 vCPUs (AMD EPYC).", "Our DFT code, r²SCAN single point with band energies (8 atoms, 5×5×5 k-mesh, bands at 4 k-points): 17 s on 4 vCPUs (AMD EPYC).", "Our DFT code, r²SCAN DFPT permittivity and Born charges with their ground state (8 atoms, 50 k-points): 2.9 min on 16 vCPUs (AMD EPYC).", "Our DFT code, r²SCAN DFPT Γ-point phonons with their ground state (8 atoms, 50 k-points): 15 min on 16 vCPUs (AMD EPYC).", "pydefect, finite-size charge corrections, 40 runs: 2 to 4 s each on 4 vCPUs, summing to 83 s.", "Its runs, timed or not, include those on the perfect crystal, and the semilocal search for the defect's structures."]}}